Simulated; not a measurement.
{"formula": "PuP4O12", "space_group": "C2/m", "property": "orbital make-up of the electronic states", "method": {"name": "r²SCAN+U (U = 1 eV on Pu), with Löwdin's projections of the states", "program": "dft", "known_error": "We haven't tested it with a U on an f shell, and without a U another choice of orbitals often changes a share by 10 to 60% of itself, and typically moves a centre by 0.1 eV, or by 0.3 for an early metal's d and 0.7 for a metal's p."}, "notes": ["The DFT code projects the states on free atoms' orbitals, made orthogonal by Löwdin's method, and our own script averages over energy, so counts and shares are approximate.", "A shell's centre is the mean energy of the middle 80% of its filled states, over all its element's atoms, and its marks are the means around their 10% and 90% points. Its count includes its share of the bonds, so a formally empty shell has one too.", "Energies are from the valence-band top, and states are counted down to −12 eV. A shell may have gaps between its marks, so its centre is a mean and needn't be a level. Weight in a distant band can pull a mark far out, and the centre too.", "The U lowers the filled states of the shell that it acts on and raises the empty ones, so these figures depend on its size.", "In reality the 5f states of Pu are much changed by spin–orbit coupling and by correlation, which are left out, so their figures are only a rough guide.", "The shares of the highest filled and the lowest empty state are means over any states that are degenerate with them. Those within 0.3 eV can differ, since a flatter band nearby can outweigh that state.", "The rest of the states lies in shells that aren't named, such as most elements' outer s, or in no orbital, as between the atoms. Most metals' empty p shells aren't projected on, so their neighbours' counts and shares take in part of that weight.", "The d shell of Pu is wide enough to take in part of the neighbours' states, so its weight in the filled states can be too high.", "The remaining notes are on the crystal's structure and ground state.", "r²SCAN+U can choose the wrong magnetic order, or give one to a crystal that really has none."], "caution": "Some of these results are doubtful; see the notes after them.", "values": {"filled_shells": {"Pu 6d": {"electrons_per_atom": 1.4, "centre_eV": -4.26, "lower_mark_eV": -6.3, "upper_mark_eV": -1.7}, "Pu 5f": {"electrons_per_atom": 4.6, "centre_eV": -1.47, "lower_mark_eV": -3.4, "upper_mark_eV": -0.5}, "P 3p": {"electrons_per_atom": 1.1, "centre_eV": -5.94, "lower_mark_eV": -10.5, "upper_mark_eV": -1.9}, "O 2p": {"electrons_per_atom": 5.0, "centre_eV": -3.01, "lower_mark_eV": -7.4, "upper_mark_eV": -0.5}}, "shares_within_0.3_eV_of_the_valence_band_top_percent": {"O 2p": 91, "Pu 5f": 7, "P 3p": 1, "the rest": 2}, "shares_within_0.3_eV_of_the_conduction_band_bottom_percent": {"Pu 5f": 89, "O 2p": 7, "P 3p": 1, "the rest": 3}, "shares_of_the_highest_filled_state_percent": {"O 2p": 84, "Pu 5f": 14, "the rest": 2}, "shares_of_the_lowest_empty_state_percent": {"Pu 5f": 92, "O 2p": 4, "the rest": 3}, "other_spins_edge_below_the_valence_band_top_eV": 0.09, "other_spins_edge_above_the_conduction_band_bottom_eV": 0.95, "top_and_bottom_have_opposite_spins": false}, "structure": {"cell": {"a": 11.759, "b": 12.848, "c": 8.288, "beta": 134.4}, "sites": [["Pu", "4g", 0, 0.2165, 0], ["P", "8j", 0.1178, 0.3868, 0.4689], ["P", "8j", 0.1427, 0.1164, 0.7536], ["O", "4h", 0, 0.1532, 0.5], ["O", "4h", 0, 0.3874, 0.5], ["O", "4i", 0.173, 0, 0.7232], ["O", "4i", 0.4111, 0, 0.6353], ["O", "8j", 0.0613, 0.3095, 0.2936], ["O", "8j", 0.0943, 0.1166, 0.8778], ["O", "8j", 0.2156, 0.1208, 0.3071], ["O", "8j", 0.2164, 0.3209, 0.1539]], "relaxed_in": "r²SCAN+U (U = 1 eV on Pu)", "starting_structure": "a guess, made by putting other elements into another crystal's structure, and relaxing or resizing it with learned potentials"}, "ground_state": {"method": "r²SCAN+U", "program": "dft", "energy_above_hull_meV_per_atom": 0, "magnetic_order": "ferromagnetic", "kind_of_order_is_decided_in_this_method": false}, "notes_on_the_results": {"notes": ["What a shell has below the lowest energy that is counted, as in the 2s bands of N, O and F, is left out, so its count can be short. That limit may run through a band here, so the marks and centres of P 3p may depend on it.", "The remaining notes are on the crystal's structure and ground state.", "The ground state's moments on plutonium are the spins alone, without the orbital moments that spin–orbit coupling brings. The real moments on plutonium, and their order, may be quite different, or they may vanish.", "The magnetic order is undecided, since the lowest states are too close to rank with confidence.", "An order of the f orbitals shifts atoms by up to 0.09 Å, which is averaged out in the structure that is given.", "The electrons with a U may settle in several states, and this is the lowest that a search found in this cell."]}, "run_times": {"this_property": ["r²SCAN+U single point with density of states (34 atoms, 4×4×4 k-mesh, 9×9×9 k-mesh for the density of states, spin-polarised): 12 min on 16 vCPUs (Intel Xeon)."]}}